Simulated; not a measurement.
{"formula": "CoZnSn", "space_group": "P2_1/m", "property": "Mössbauer parameters", "of": {"nucleus": "119Sn"}, "method": {"name": "r²SCAN", "program": "dft", "known_error": "In our tests its isomer shifts missed 27 measured ones by 0.12 mm/s on average, and its splittings were typically a quarter off, and too large for tin(II)."}, "notes": ["The parameters are for atoms at rest. Velocities are for the γ ray of 23.87 keV. The splitting has the sign of eQVzz, for the excited level's tabulated quadrupole moment Q of −132 mb (Stone, IAEA, INDC(NDS)-0833, 2021).", "The hyperfine field rests on the calculated magnetic order, leaves out its orbital and dipolar parts, and isn't given as a value. At Sb in Pd₂MnSb it was 15% too large (Phys. Rev. C 13, OSTI 7362589).", "The isomer shift is against CaSnO₃ or SnO₂, from the density at the nucleus by a straight line that is fitted to the measured shifts of 27 sites. How well it ranks similar crystals hasn't been tested.", "Spin–orbit coupling is left out, which can move the gradients at and beside Sn. In our tests it moved some heavy elements' by next to nothing, and Bi's in Bi₂Se₃ by over half.", "The gradients are those of the magnetic state, whose order, uneven filling of the orbitals or slight distortion can give a site a gradient or an asymmetry that the structure's symmetry forbids.", "The remaining notes are on the crystal's structure and ground state.", "r²SCAN puts the magnetic metals Cr, Fe and Co too low in energy beside many of their compounds, so one that has been made can seem unstable, most of all where that element is among its competing phases. r²SCAN puts grey tin, the reference for Sn, about 0.1 eV per atom too far below white tin, the metal (against the real difference in Mehl et al., arXiv:2010.07168). So a metal's formation energy can be about 0.1 eV too high for each Sn atom, as our fit to measured intermetallics also finds, with a wide scatter. That changes its energy above the hull only where elemental Sn is a competing phase.", "r²SCAN can give a metal moments that are too large, or that the real one lacks, and can choose the wrong order."], "caution": "The crystal's structure or ground state is in some doubt; see the notes after the results.", "values": {"sites": {"Sn": {"isomer_shift_mm_per_s": 1.9, "quadrupole_splitting_mm_per_s": 1.61, "Vzz_1e21_V_per_m2": -19.2, "asymmetry": 0.28, "Vzz_axis": "towards a neighbouring Co", "contact_hyperfine_field_T": null}}}, "structure": {"cell": {"a": 5.114, "b": 3.957, "c": 5.122, "beta": 105.48}, "sites": [["Co", "2e", 0.1062, 0.25, 0.4048], ["Zn", "2e", 0.0952, 0.25, 0.8984], ["Sn", "2e", 0.5853, 0.25, 0.3064]], "relaxed_in": "r²SCAN", "starting_structure": "a calculated one from the Alexandria database"}, "ground_state": {"method": "r²SCAN", "program": "dft", "energy_above_hull_meV_per_atom": 93, "magnetic_order": "ferromagnetic", "kind_of_order_is_decided_in_this_method": false}, "notes_on_the_results": {"notes": ["At Sn the calculation gives a contact hyperfine field of +8.1 T, counted as positive along the crystal's net spin moment.", "By Löwdin's projections, Sn's valence shell holds 1.57 s and 3.09 p electrons, of which the p orbital along the axis of Vzz holds 1.20 electrons, and the two across it 0.95 each on average. These counts move charge from anions to cations, so they compare only between sites with like neighbours, and to about 0.03 electron. In our tests such counts followed large changes of a gradient, but not always those of about 10%. In a few test crystals an s electron was worth about +3.6 mm/s of shift, and a p electron −0.4.", "The remaining notes are on the crystal's structure and ground state.", "The magnetic order is undecided, since the lowest states are too close to rank with confidence."]}, "run_times": {"this_property": ["r²SCAN single point with electric field gradients, 2 runs (6 atoms, spin-polarised): 1.8 min (1,872 k-points) and 3.0 min (3,872 k-points) on 16 vCPUs.", "r²SCAN single point (6 atoms, 840 k-points, spin-polarised): 79 s on 16 vCPUs (Intel Xeon).", "Together these used 97 vCPU-minutes."]}}